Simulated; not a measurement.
{"material": "amorphous Al₀.₉Ba₀.₁O₁.₀₅N₀.₂₆ on 4H-SiC", "family": "amorphous insulators on GaN and silicon carbide", "design": {"channel": "4H-SiC", "host": "Al", "guest": "Ba", "share": 0.1, "nitrogen": 0.2}, "what": "one periodic stack of amorphous Al₀.₉Ba₀.₁O₁.₀₅N₀.₂₆ and 4H-SiC(0001), with two interfaces", "formula": "Al45Ba5C120H24N15O62Si120", "method": "Quenched from the melt with the learned potential PET-MAD, and partly relaxed in r²SCAN with the channel's inner planes held. The barriers use this stack's line-up, HSE06 edges for the channel, and dielectric-dependent PBE0 edges for the vibrating glass. The channel is two mirrored halves, whose backs are capped with hydrogen and face each other across a gap.", "check_against_measurements": {"summary": "Barriers for holes were compared with 18 photoemission values from three groups, mostly of simple oxides on GaN. A change of insulator within one group's values was 0.63 eV off, against 1.03 eV for predicting no change, but among the metal oxides alone it was hardly better than predicting no change. Barriers for electrons failed the same check (1.6 eV off, no better than no change), and oxynitrides, the interface's own dipole and the other properties are unchecked.", "properties": {"barrier for holes": {"bar": "missed, with an error in a change of 0.63 eV, where 0.5 was allowed and predicting no change gives 1.03", "least_change_taken_as_resolved": "0.65 eV"}}, "failed": {"barrier for electrons": "an error in a change of 1.63 eV, against a bar of 0.50 and 1.60 for predicting no change"}}, "known_limit": "Against 12 measured cases on GaN and SiC, ten of this method's conduction edges were within about 0.8 eV, as often high as low. MgO's was about 3 eV too low, and that of an oxide of Al and Ti 1.5 eV too high. So a change in the barrier for electrons between insulators was no better than predicting none.", "caveats": ["By our own rule, a cell is partly crystallised if its cations' strongest Bragg peak is over half a perfect crystal's. Glassy ones have 0.15 to 0.4 of it, and some lie between.", "The hybrid's gaps of these glasses can miss those of real films by about 2 eV either way. Silica's is 9.9 eV against a measured 8.9 (Afanas'ev and Stesmans, 2000), and MgO's barriers on GaN are 2.3 eV for holes and 0.1 for electrons, against a measured 1.2 and 2.8 (Supardan and colleagues, 2019)."], "against_photoemission": "This very pair wasn't compared. In the check's Al₂O₃ on 4H-SiC, the insulator's conduction edge over the channel's valence edge is 0.82 eV below one group's measured value, and the barrier for holes is 0.71 eV above one group's measured value. Nitrogen moves the valence edge, and this design may miss by another amount.", "quench_ps": 13.8, "partly_crystallised": false, "strongest_bragg_peak_of_the_cations": 0.276, "barriers_ev": {"electrons": 1.055, "holes": 1.227}, "r2scan_gap_at_one_k_point_ev": 1.767, "largest_force_left_ev_angstrom": 0.084, "structure_from_learned_potential": {"lattice_angstrom": [[9.228, 5.328, 0.0], [-9.228, 5.328, 0.0], [0.0, 0.0, 47.543]], "sites_fractional": [["Si", 0.0049, 0.5054, 0.5789], ["Si", 0.1706, 0.8359, 0.5697], ["Si", 0.0068, 0.0094, 0.5755], ["Si", 0.1689, 0.3377, 0.5764], ["Si", 0.3407, 0.6699, 0.5787], ["Si", 0.338, 0.174, 0.578], ["Si", 0.5018, 0.5036, 0.5748], ["Si", 0.673, 0.8402, 0.573], ["Si", 0.5014, 0.9956, 0.5794], ["Si", 0.6662, 0.3349, 0.5776], ["Si", 0.8295, 0.6678, 0.5788], ["Si", 0.836, 0.1717, 0.5746], ["C", 0.1705, 0.6687, 0.5637], ["C", 0.3376, 0.0042, 0.5646], ["C", 0.1712, 0.1707, 0.5628], ["C", 0.3349, 0.5027, 0.5631], ["C", 0.5029, 0.8351, 0.563], ["C", 0.5025, 0.3364, 0.5628], ["C", 0.6692, 0.6699, 0.5622], ["C", 0.8402, 0.0059, 0.5615], ["C", 0.6647, 0.1669, 0.5641], ["C", 0.8362, 0.5038, 0.5654], ["C", 0.0006, 0.8354, 0.5651], ["C", 0.0029, 0.3401, 0.5633], ["Si", 0.1672, 0.6661, 0.5233], ["Si", 0.3351, 0.0014, 0.5235], ["Si", 0.1677, 0.1679, 0.5234], ["Si", 0.3336, 0.5006, 0.5236], ["Si", 0.5001, 0.8334, 0.5236], ["Si", 0.5002, 0.3337, 0.5235], ["Si", 0.6667, 0.6664, 0.523], ["Si", 0.8348, 0.0015, 0.5225], ["Si", 0.6657, 0.1664, 0.5241], ["Si", 0.8335, 0.5003, 0.5246], ["Si", 0.9991, 0.8332, 0.5233], ["Si", 0.0004, 0.3349, 0.5237], ["C", 0.1667, 0.5, 0.5103], ["C", 0.3333, 0.8333, 0.5103], ["C", 0.1667, 1.0, 0.5103], ["C", 0.3333, 0.3333, 0.5103], ["C", 0.5, 0.6667, 0.5103], ["C", 0.5, 0.1667, 0.5103], ["C", 0.6667, 0.5, 0.5103], ["C", 0.8333, 0.8333, 0.5103], ["C", 0.6667, 1.0, 0.5103], ["C", 0.8333, 0.3333, 0.5103], ["C", 0.0, 0.6667, 0.5103], ["C", 0.0, 0.1667, 0.5103], ["Si", 0.1667, 0.5, 0.4705], ["Si", 0.3333, 0.8333, 0.4705], ["Si", 0.1667, 1.0, 0.4705], ["Si", 0.3333, 0.3333, 0.4705], ["Si", 0.5, 0.6667, 0.4705], ["Si", 0.5, 0.1667, 0.4705], ["Si", 0.6667, 0.5, 0.4705], ["Si", 0.8333, 0.8333, 0.4705], ["Si", 0.6667, 1.0, 0.4705], ["Si", 0.8333, 0.3333, 0.4705], ["Si", 0.0, 0.6667, 0.4705], ["Si", 0.0, 0.1667, 0.4705], ["C", 0.1667, 0.6667, 0.4572], ["C", 0.3333, 0.0, 0.4572], ["C", 0.1667, 0.1667, 0.4572], ["C", 0.3333, 0.5, 0.4572], ["C", 0.5, 0.8333, 0.4572], ["C", 0.5, 0.3333, 0.4572], ["C", 0.6667, 0.6667, 0.4572], ["C", 0.8333, 0.0, 0.4572], ["C", 0.6667, 0.1667, 0.4572], ["C", 0.8333, 0.5, 0.4572], ["C", 0.0, 0.8333, 0.4572], ["C", 0.0, 0.3333, 0.4572], ["Si", 0.1667, 0.6667, 0.4175], ["Si", 0.3333, 0.0, 0.4175], ["Si", 0.1667, 0.1667, 0.4175], ["Si", 0.3333, 0.5, 0.4175], ["Si", 0.5, 0.8333, 0.4175], ["Si", 0.5, 0.3333, 0.4175], ["Si", 0.6667, 0.6667, 0.4175], ["Si", 0.8333, 0.0, 0.4175], ["Si", 0.6667, 0.1667, 0.4175], ["Si", 0.8333, 0.5, 0.4175], ["Si", 0.0, 0.8333, 0.4175], ["Si", 0.0, 0.3333, 0.4175], ["C", 1.0, 0.5, 0.4044], ["C", 0.1667, 0.8333, 0.4044], ["C", 0.0, 0.0, 0.4044], ["C", 0.1667, 0.3333, 0.4044], ["C", 0.3333, 0.6667, 0.4044], ["C", 0.3333, 0.1667, 0.4044], ["C", 0.5, 0.5, 0.4044], ["C", 0.6667, 0.8333, 0.4044], ["C", 0.5, 1.0, 0.4044], ["C", 0.6667, 0.3333, 0.4044], ["C", 0.8333, 0.6667, 0.4044], ["C", 0.8333, 0.1667, 0.4044], ["Si", 1.0, 0.5, 0.3646], ["Si", 0.1667, 0.8333, 0.3646], ["Si", 0.0, 0.0, 0.3646], ["Si", 0.1667, 0.3333, 0.3646], ["Si", 0.3333, 0.6667, 0.3646], ["Si", 0.3333, 0.1667, 0.3646], ["Si", 0.5, 0.5, 0.3646], ["Si", 0.6667, 0.8333, 0.3646], ["Si", 0.5, 1.0, 0.3646], ["Si", 0.6667, 0.3333, 0.3646], ["Si", 0.8333, 0.6667, 0.3646], ["Si", 0.8333, 0.1667, 0.3646], ["C", 0.1667, 0.6667, 0.3513], ["C", 0.3333, 0.0, 0.3513], ["C", 0.1667, 0.1667, 0.3513], ["C", 0.3333, 0.5, 0.3513], ["C", 0.5, 0.8333, 0.3513], ["C", 0.5, 0.3333, 0.3513], ["C", 0.6667, 0.6667, 0.3513], ["C", 0.8333, 0.0, 0.3513], ["C", 0.6667, 0.1667, 0.3513], ["C", 0.8333, 0.5, 0.3513], ["C", 0.0, 0.8333, 0.3513], ["C", 0.0, 0.3333, 0.3513], ["H", 0.1667, 0.6667, 0.3288], ["H", 0.3333, 0.0, 0.3288], ["H", 0.1667, 0.1667, 0.3288], ["H", 0.3333, 0.5, 0.3288], ["H", 0.5, 0.8333, 0.3288], ["H", 0.5, 0.3333, 0.3288], ["H", 0.6667, 0.6667, 0.3288], ["H", 0.8333, 0.0, 0.3288], ["H", 0.6667, 0.1667, 0.3288], ["H", 0.8333, 0.5, 0.3288], ["H", 0.0, 0.8333, 0.3288], ["H", 0.0, 0.3333, 0.3288], ["Si", 0.989, 0.4976, 0.9979], ["Si", 0.1631, 0.8314, 0.0014], ["Si", 0.997, 0.001, 0.9996], ["Si", 0.1635, 0.3342, 0.9993], ["Si", 0.3287, 0.6652, 0.0013], ["Si", 0.3276, 0.1703, 0.0007], ["Si", 0.4964, 0.499, 0.0001], ["Si", 0.658, 0.8273, 0.9993], ["Si", 0.4969, 0.9994, 0.0012], ["Si", 0.6587, 0.3302, 0.0012], ["Si", 0.8251, 0.6663, 0.9987], ["Si", 0.8275, 0.1595, 0.9975], ["C", 0.1603, 0.6627, 0.013], ["C", 0.3284, 0.0005, 0.0138], ["C", 0.1612, 0.1669, 0.0137], ["C", 0.3307, 0.5004, 0.0133], ["C", 0.4958, 0.8315, 0.0135], ["C", 0.495, 0.3329, 0.0141], ["C", 0.6623, 0.6656, 0.0132], ["C", 0.8269, 0.9946, 0.0125], ["C", 0.6652, 0.1658, 0.0128], ["C", 0.8264, 0.4998, 0.0128], ["C", 0.9952, 0.8313, 0.012], ["C", 0.9935, 0.3316, 0.0113], ["Si", 0.1653, 0.6654, 0.053], ["Si", 0.3325, 0.0004, 0.0532], ["Si", 0.1656, 0.1668, 0.053], ["Si", 0.3329, 0.4999, 0.053], ["Si", 0.4997, 0.833, 0.0532], ["Si", 0.4992, 0.3334, 0.0533], ["Si", 0.6663, 0.6666, 0.0529], ["Si", 0.8322, 0.9992, 0.0524], ["Si", 0.6672, 0.1668, 0.0528], ["Si", 0.8324, 0.5002, 0.0527], ["Si", 0.9988, 0.8329, 0.0526], ["Si", 0.9984, 0.3328, 0.0519], ["C", 0.1667, 0.5, 0.0661], ["C", 0.3333, 0.8333, 0.0661], ["C", 0.1667, 1.0, 0.0661], ["C", 0.3333, 0.3333, 0.0661], ["C", 0.5, 0.6667, 0.0661], ["C", 0.5, 0.1667, 0.0661], ["C", 0.6667, 0.5, 0.0661], ["C", 0.8333, 0.8333, 0.0661], ["C", 0.6667, 1.0, 0.0661], ["C", 0.8333, 0.3333, 0.0661], ["C", 0.0, 0.6667, 0.0661], ["C", 0.0, 0.1667, 0.0661], ["Si", 0.1667, 0.5, 0.1059], ["Si", 0.3333, 0.8333, 0.1059], ["Si", 0.1667, 1.0, 0.1059], ["Si", 0.3333, 0.3333, 0.1059], ["Si", 0.5, 0.6667, 0.1059], ["Si", 0.5, 0.1667, 0.1059], ["Si", 0.6667, 0.5, 0.1059], ["Si", 0.8333, 0.8333, 0.1059], ["Si", 0.6667, 1.0, 0.1059], ["Si", 0.8333, 0.3333, 0.1059], ["Si", 0.0, 0.6667, 0.1059], ["Si", 0.0, 0.1667, 0.1059], ["C", 0.1667, 0.6667, 0.1192], ["C", 0.3333, 0.0, 0.1192], ["C", 0.1667, 0.1667, 0.1192], ["C", 0.3333, 0.5, 0.1192], ["C", 0.5, 0.8333, 0.1192], ["C", 0.5, 0.3333, 0.1192], ["C", 0.6667, 0.6667, 0.1192], ["C", 0.8333, 0.0, 0.1192], ["C", 0.6667, 0.1667, 0.1192], ["C", 0.8333, 0.5, 0.1192], ["C", 0.0, 0.8333, 0.1192], ["C", 0.0, 0.3333, 0.1192], ["Si", 0.1667, 0.6667, 0.1589], ["Si", 0.3333, 0.0, 0.1589], ["Si", 0.1667, 0.1667, 0.1589], ["Si", 0.3333, 0.5, 0.1589], ["Si", 0.5, 0.8333, 0.1589], ["Si", 0.5, 0.3333, 0.1589], ["Si", 0.6667, 0.6667, 0.1589], ["Si", 0.8333, 0.0, 0.1589], ["Si", 0.6667, 0.1667, 0.1589], ["Si", 0.8333, 0.5, 0.1589], ["Si", 0.0, 0.8333, 0.1589], ["Si", 0.0, 0.3333, 0.1589], ["C", 1.0, 0.5, 0.172], ["C", 0.1667, 0.8333, 0.172], ["C", 0.0, 0.0, 0.172], ["C", 0.1667, 0.3333, 0.172], ["C", 0.3333, 0.6667, 0.172], ["C", 0.3333, 0.1667, 0.172], ["C", 0.5, 0.5, 0.172], ["C", 0.6667, 0.8333, 0.172], ["C", 0.5, 1.0, 0.172], ["C", 0.6667, 0.3333, 0.172], ["C", 0.8333, 0.6667, 0.172], ["C", 0.8333, 0.1667, 0.172], ["Si", 1.0, 0.5, 0.2118], ["Si", 0.1667, 0.8333, 0.2118], ["Si", 0.0, 0.0, 0.2118], ["Si", 0.1667, 0.3333, 0.2118], ["Si", 0.3333, 0.6667, 0.2118], ["Si", 0.3333, 0.1667, 0.2118], ["Si", 0.5, 0.5, 0.2118], ["Si", 0.6667, 0.8333, 0.2118], ["Si", 0.5, 1.0, 0.2118], ["Si", 0.6667, 0.3333, 0.2118], ["Si", 0.8333, 0.6667, 0.2118], ["Si", 0.8333, 0.1667, 0.2118], ["C", 0.1667, 0.6667, 0.2251], ["C", 0.3333, 0.0, 0.2251], ["C", 0.1667, 0.1667, 0.2251], ["C", 0.3333, 0.5, 0.2251], ["C", 0.5, 0.8333, 0.2251], ["C", 0.5, 0.3333, 0.2251], ["C", 0.6667, 0.6667, 0.2251], ["C", 0.8333, 0.0, 0.2251], ["C", 0.6667, 0.1667, 0.2251], ["C", 0.8333, 0.5, 0.2251], ["C", 0.0, 0.8333, 0.2251], ["C", 0.0, 0.3333, 0.2251], ["H", 0.1667, 0.6667, 0.2476], ["H", 0.3333, 0.0, 0.2476], ["H", 0.1667, 0.1667, 0.2476], ["H", 0.3333, 0.5, 0.2476], ["H", 0.5, 0.8333, 0.2476], ["H", 0.5, 0.3333, 0.2476], ["H", 0.6667, 0.6667, 0.2476], ["H", 0.8333, 0.0, 0.2476], ["H", 0.6667, 0.1667, 0.2476], ["H", 0.8333, 0.5, 0.2476], ["H", 0.0, 0.8333, 0.2476], ["H", 0.0, 0.3333, 0.2476], ["O", 0.4651, 0.786, 0.7138], ["O", 0.8283, 0.4351, 0.8118], ["N", 0.1718, 0.3439, 0.8091], ["O", 0.2212, 0.3973, 0.8738], ["N", 0.3613, 0.3036, 0.9153], ["Al", 0.8433, 0.0154, 0.6245], ["O", 0.8288, 0.204, 0.7912], ["O", 0.8359, 0.1581, 0.6084], ["O", 0.5212, 0.5132, 0.6098], ["O", 0.3858, 0.9519, 0.8203], ["O", 0.4836, 0.9954, 0.9675], ["Al", 0.8186, 0.3543, 0.8455], ["N", 0.3407, 0.1902, 0.6135], ["O", 0.7676, 0.4527, 0.8656], ["Al", 0.1462, 0.4337, 0.8408], ["O", 0.641, 0.932, 0.7652], ["Al", 0.5063, 0.3506, 0.6279], ["Al", 0.1388, 0.1073, 0.7647], ["Al", 0.3478, 0.8572, 0.9046], ["O", 0.2121, 0.6948, 0.9162], ["Al", 0.6953, 0.2741, 0.7288], ["O", 0.1667, 0.5908, 0.7214], ["O", 0.9645, 0.0724, 0.8656], ["O", 0.5122, 0.461, 0.787], ["O", 0.6337, 0.5979, 0.7048], ["O", 0.6525, 0.3407, 0.9664], ["O", 0.654, 0.9789, 0.8675], ["O", 0.8098, 0.6803, 0.6125], ["Al", 0.5136, 0.0425, 0.8526], ["Al", 0.3103, 0.6582, 0.6959], ["O", 0.0871, 0.8098, 0.8293], ["O", 0.5142, 0.8851, 0.9186], ["Al", 0.1793, 0.1876, 0.627], ["Al", 0.2378, 0.7904, 0.8392], ["O", 0.5169, 0.4669, 0.8668], ["Ba", 0.643, 0.6991, 0.7504], ["Al", 0.5123, 0.5645, 0.6766], ["N", 0.5177, 0.6486, 0.9119], ["O", 0.5528, 0.9684, 0.6654], ["Al", 0.3297, 0.4356, 0.7845], ["O", 0.5589, 0.0897, 0.7255], ["O", 0.6988, 0.8531, 0.6078], ["O", 0.2803, 0.7186, 0.6627], ["Al", 0.0541, 0.802, 0.7927], ["Al", 0.4532, 0.822, 0.6397], ["O", 0.8076, 0.6571, 0.9633], ["O", 0.5327, 0.3217, 0.7288], ["O", 0.1842, 0.1983, 0.6629], ["Ba", 0.2036, 0.1144, 0.8348], ["Al", 0.2273, 0.6489, 0.7596], ["Al", 0.99, 0.9966, 0.8968], ["Al", 0.1554, 0.6615, 0.95], ["Al", 0.3603, 0.9887, 0.7844], ["Al", 0.6965, 0.2586, 0.7952], ["O", 0.2937, 0.2757, 0.7617], ["Al", 0.6104, 0.3921, 0.8848], ["N", 0.9807, 0.5195, 0.962], ["O", 0.8194, 0.132, 0.9637], ["O", 0.0236, 0.517, 0.6131], ["Al", 0.7948, 0.0257, 0.7845], ["O", 0.7696, 0.9561, 0.7118], ["N", 0.3411, 0.6689, 0.6136], ["Al", 0.0428, 0.2558, 0.8843], ["O", 0.3215, 0.6694, 0.9656], ["O", 0.1828, 0.8347, 0.966], ["O", 0.8074, 0.9701, 0.8181], ["Al", 0.481, 0.3148, 0.7639], ["O", 0.0004, 0.01, 0.9653], ["N", 0.9462, 0.2964, 0.8552], ["O", 0.0554, 0.4342, 0.7631], ["O", 0.0097, 0.0291, 0.611], ["Al", 0.3984, 0.4675, 0.8926], ["Al", 0.1738, 0.337, 0.6793], ["Al", 0.0188, 0.2862, 0.7843], ["N", 0.8071, 0.8757, 0.9146], ["O", 0.1574, 0.0179, 0.8861], ["Al", 0.4761, 0.7373, 0.9423], ["O", 0.7505, 0.3783, 0.7623], ["Al", 0.8225, 0.081, 0.847], ["O", 0.0929, 0.4217, 0.6608], ["O", 0.489, 0.9698, 0.6128], ["O", 0.0878, 0.6676, 0.7775], ["Al", 0.634, 0.8547, 0.8973], ["O", 0.5016, 0.4972, 0.9657], ["N", 0.6752, 0.4799, 0.9208], ["O", 0.8548, 0.2559, 0.7261], ["O", 0.6344, 0.8018, 0.9645], ["O", 0.3512, 0.5912, 0.7684], ["N", 0.1826, 0.985, 0.7809], ["Al", 0.6768, 0.9128, 0.6787], ["Ba", 0.3985, 0.074, 0.6812], ["Al", 0.8049, 0.4924, 0.9488], ["O", 0.3555, 0.8863, 0.8687], ["Al", 0.886, 0.0422, 0.9428], ["O", 0.3536, 0.856, 0.7603], ["Al", 0.2015, 0.2284, 0.9419], ["O", 0.7522, 0.384, 0.698], ["N", 0.3316, 0.1757, 0.964], ["Al", 0.0378, 0.4027, 0.7268], ["Al", 0.3335, 0.1327, 0.8982], ["O", 0.867, 0.6855, 0.7839], ["O", 0.334, 0.5049, 0.6887], ["Ba", 0.814, 0.2925, 0.6524], ["O", 0.6627, 0.1828, 0.8326], ["Al", 0.5185, 0.9224, 0.7394], ["Al", 0.9042, 0.1185, 0.7249], ["Ba", 0.7307, 0.631, 0.8324], ["Al", 0.3373, 0.01, 0.9558], ["N", 0.5252, 0.4005, 0.6643], ["Al", 0.6553, 0.6853, 0.6264], ["O", 0.1991, 0.6139, 0.8378], ["O", 0.1661, 0.3294, 0.6104], ["Al", 0.1796, 0.5642, 0.636], ["O", 0.3467, 0.0072, 0.9198], ["N", 0.9696, 0.1069, 0.7622], ["O", 0.4869, 0.1855, 0.8749], ["O", 0.1774, 0.3381, 0.9657], ["N", 0.0361, 0.1655, 0.9181], ["O", 0.5055, 0.1783, 0.7828], ["Al", 0.6918, 0.6686, 0.9312], ["O", 0.6518, 0.3359, 0.6118], ["Al", 0.898, 0.5321, 0.7794], ["Al", 0.5027, 0.3565, 0.9453], ["Al", 0.6203, 0.4318, 0.6982], ["O", 0.8338, 0.036, 0.6591], ["O", 0.0795, 0.2719, 0.7116], ["N", 0.5833, 0.7344, 0.6567]]}, "structure_after_r2scan": {"lattice_angstrom": [[9.228, 5.328, 0.0], [-9.228, 5.328, 0.0], [0.0, 0.0, 47.543]], "sites_fractional": [["Si", 0.0065, 0.5044, 0.579], ["Si", 0.1713, 0.835, 0.57], ["Si", 0.0072, 0.0077, 0.5753], ["Si", 0.1693, 0.3355, 0.5765], ["Si", 0.342, 0.6685, 0.5788], ["Si", 0.339, 0.1726, 0.5777], ["Si", 0.5026, 0.5017, 0.5751], ["Si", 0.6732, 0.8386, 0.5732], ["Si", 0.5018, 0.994, 0.5795], ["Si", 0.6677, 0.3335, 0.5775], ["Si", 0.8314, 0.6668, 0.5786], ["Si", 0.836, 0.17, 0.5748], ["C", 0.1718, 0.6683, 0.5638], ["C", 0.3384, 0.003, 0.5645], ["C", 0.1717, 0.1694, 0.5626], ["C", 0.3356, 0.501, 0.5633], ["C", 0.5039, 0.8342, 0.563], ["C", 0.504, 0.3356, 0.5627], ["C", 0.6696, 0.6688, 0.5624], ["C", 0.8401, 0.0043, 0.5616], ["C", 0.6655, 0.1657, 0.5641], ["C", 0.8376, 0.5027, 0.5654], ["C", 0.0015, 0.8345, 0.5648], ["C", 0.0033, 0.3383, 0.5635], ["Si", 0.1675, 0.666, 0.5234], ["Si", 0.335, 0.0011, 0.5235], ["Si", 0.1678, 0.1677, 0.5234], ["Si", 0.3339, 0.5002, 0.5238], ["Si", 0.5003, 0.8332, 0.5237], ["Si", 0.5003, 0.3336, 0.5235], ["Si", 0.6666, 0.666, 0.5232], ["Si", 0.8348, 0.0013, 0.5227], ["Si", 0.6658, 0.166, 0.5242], ["Si", 0.8338, 0.5, 0.5246], ["Si", 0.9994, 0.833, 0.5232], ["Si", 0.0004, 0.3346, 0.5238], ["C", 0.1667, 0.5, 0.5103], ["C", 0.3333, 0.8333, 0.5103], ["C", 0.1667, 1.0, 0.5103], ["C", 0.3333, 0.3333, 0.5103], ["C", 0.5, 0.6667, 0.5103], ["C", 0.5, 0.1667, 0.5103], ["C", 0.6667, 0.5, 0.5103], ["C", 0.8333, 0.8333, 0.5103], ["C", 0.6667, 1.0, 0.5103], ["C", 0.8333, 0.3333, 0.5103], ["C", 0.0, 0.6667, 0.5103], ["C", 0.0, 0.1667, 0.5103], ["Si", 0.1667, 0.5, 0.4705], ["Si", 0.3333, 0.8333, 0.4705], ["Si", 0.1667, 1.0, 0.4705], ["Si", 0.3333, 0.3333, 0.4705], ["Si", 0.5, 0.6667, 0.4705], ["Si", 0.5, 0.1667, 0.4705], ["Si", 0.6667, 0.5, 0.4705], ["Si", 0.8333, 0.8333, 0.4705], ["Si", 0.6667, 1.0, 0.4705], ["Si", 0.8333, 0.3333, 0.4705], ["Si", 0.0, 0.6667, 0.4705], ["Si", 0.0, 0.1667, 0.4705], ["C", 0.1667, 0.6667, 0.4572], ["C", 0.3333, 0.0, 0.4572], ["C", 0.1667, 0.1667, 0.4572], ["C", 0.3333, 0.5, 0.4572], ["C", 0.5, 0.8333, 0.4572], ["C", 0.5, 0.3333, 0.4572], ["C", 0.6667, 0.6667, 0.4572], ["C", 0.8333, 0.0, 0.4572], ["C", 0.6667, 0.1667, 0.4572], ["C", 0.8333, 0.5, 0.4572], ["C", 0.0, 0.8333, 0.4572], ["C", 0.0, 0.3333, 0.4572], ["Si", 0.1667, 0.6667, 0.4175], ["Si", 0.3333, 0.0, 0.4175], ["Si", 0.1667, 0.1667, 0.4175], ["Si", 0.3333, 0.5, 0.4175], ["Si", 0.5, 0.8333, 0.4175], ["Si", 0.5, 0.3333, 0.4175], ["Si", 0.6667, 0.6667, 0.4175], ["Si", 0.8333, 0.0, 0.4175], ["Si", 0.6667, 0.1667, 0.4175], ["Si", 0.8333, 0.5, 0.4175], ["Si", 0.0, 0.8333, 0.4175], ["Si", 0.0, 0.3333, 0.4175], ["C", 1.0, 0.5, 0.4044], ["C", 0.1667, 0.8333, 0.4044], ["C", 0.0, 0.0, 0.4044], ["C", 0.1667, 0.3333, 0.4044], ["C", 0.3333, 0.6667, 0.4044], ["C", 0.3333, 0.1667, 0.4044], ["C", 0.5, 0.5, 0.4044], ["C", 0.6667, 0.8333, 0.4044], ["C", 0.5, 1.0, 0.4044], ["C", 0.6667, 0.3333, 0.4044], ["C", 0.8333, 0.6667, 0.4044], ["C", 0.8333, 0.1667, 0.4044], ["Si", 1.0, 0.5, 0.3646], ["Si", 0.1667, 0.8333, 0.3646], ["Si", 0.0, 0.0, 0.3646], ["Si", 0.1667, 0.3333, 0.3646], ["Si", 0.3333, 0.6667, 0.3646], ["Si", 0.3333, 0.1667, 0.3646], ["Si", 0.5, 0.5, 0.3646], ["Si", 0.6667, 0.8333, 0.3646], ["Si", 0.5, 1.0, 0.3646], ["Si", 0.6667, 0.3333, 0.3646], ["Si", 0.8333, 0.6667, 0.3646], ["Si", 0.8333, 0.1667, 0.3646], ["C", 0.1667, 0.6667, 0.3513], ["C", 0.3333, 0.0, 0.3513], ["C", 0.1667, 0.1667, 0.3513], ["C", 0.3333, 0.5, 0.3513], ["C", 0.5, 0.8333, 0.3513], ["C", 0.5, 0.3333, 0.3513], ["C", 0.6667, 0.6667, 0.3513], ["C", 0.8333, 0.0, 0.3513], ["C", 0.6667, 0.1667, 0.3513], ["C", 0.8333, 0.5, 0.3513], ["C", 0.0, 0.8333, 0.3513], ["C", 0.0, 0.3333, 0.3513], ["H", 0.1667, 0.6667, 0.3288], ["H", 0.3333, 0.0, 0.3288], ["H", 0.1667, 0.1667, 0.3288], ["H", 0.3333, 0.5, 0.3288], ["H", 0.5, 0.8333, 0.3288], ["H", 0.5, 0.3333, 0.3288], ["H", 0.6667, 0.6667, 0.3288], ["H", 0.8333, 0.0, 0.3288], ["H", 0.6667, 0.1667, 0.3288], ["H", 0.8333, 0.5, 0.3288], ["H", 0.0, 0.8333, 0.3288], ["H", 0.0, 0.3333, 0.3288], ["Si", 0.9907, 0.4966, 0.9981], ["Si", 0.1642, 0.8307, 0.0015], ["Si", 0.9977, 0.9994, 1.0], ["Si", 0.165, 0.3331, 0.9993], ["Si", 0.3301, 0.6645, 0.0013], ["Si", 0.3287, 0.1691, 0.0008], ["Si", 0.4978, 0.498, 0.0002], ["Si", 0.6589, 0.8262, 0.9996], ["Si", 0.4984, 0.9987, 0.0013], ["Si", 0.6602, 0.3292, 0.0015], ["Si", 0.8263, 0.6654, 0.9991], ["Si", 0.8292, 0.1584, 0.9977], ["C", 0.1617, 0.6622, 0.013], ["C", 0.3296, 0.9996, 0.0139], ["C", 0.1622, 0.1659, 0.0138], ["C", 0.3318, 0.4996, 0.0132], ["C", 0.4967, 0.831, 0.0136], ["C", 0.4962, 0.3318, 0.0142], ["C", 0.6633, 0.6647, 0.0134], ["C", 0.8279, 0.9937, 0.0127], ["C", 0.6666, 0.1651, 0.0129], ["C", 0.8278, 0.4988, 0.0129], ["C", 0.9964, 0.8304, 0.0122], ["C", 0.9951, 0.3307, 0.0113], ["Si", 0.1655, 0.6652, 0.0529], ["Si", 0.3325, 0.0002, 0.0532], ["Si", 0.1658, 0.1666, 0.053], ["Si", 0.3332, 0.4998, 0.0529], ["Si", 0.4998, 0.8328, 0.0532], ["Si", 0.4992, 0.3332, 0.0534], ["Si", 0.6664, 0.6663, 0.0529], ["Si", 0.8322, 0.9988, 0.0525], ["Si", 0.6675, 0.1666, 0.0527], ["Si", 0.8325, 0.4999, 0.0527], ["Si", 0.999, 0.8326, 0.0527], ["Si", 0.9987, 0.3326, 0.0519], ["C", 0.1667, 0.5, 0.0661], ["C", 0.3333, 0.8333, 0.0661], ["C", 0.1667, 1.0, 0.0661], ["C", 0.3333, 0.3333, 0.0661], ["C", 0.5, 0.6667, 0.0661], ["C", 0.5, 0.1667, 0.0661], ["C", 0.6667, 0.5, 0.0661], ["C", 0.8333, 0.8333, 0.0661], ["C", 0.6667, 1.0, 0.0661], ["C", 0.8333, 0.3333, 0.0661], ["C", 0.0, 0.6667, 0.0661], ["C", 0.0, 0.1667, 0.0661], ["Si", 0.1667, 0.5, 0.1059], ["Si", 0.3333, 0.8333, 0.1059], ["Si", 0.1667, 1.0, 0.1059], ["Si", 0.3333, 0.3333, 0.1059], ["Si", 0.5, 0.6667, 0.1059], ["Si", 0.5, 0.1667, 0.1059], ["Si", 0.6667, 0.5, 0.1059], ["Si", 0.8333, 0.8333, 0.1059], ["Si", 0.6667, 1.0, 0.1059], ["Si", 0.8333, 0.3333, 0.1059], ["Si", 0.0, 0.6667, 0.1059], ["Si", 0.0, 0.1667, 0.1059], ["C", 0.1667, 0.6667, 0.1192], ["C", 0.3333, 0.0, 0.1192], ["C", 0.1667, 0.1667, 0.1192], ["C", 0.3333, 0.5, 0.1192], ["C", 0.5, 0.8333, 0.1192], ["C", 0.5, 0.3333, 0.1192], ["C", 0.6667, 0.6667, 0.1192], ["C", 0.8333, 0.0, 0.1192], ["C", 0.6667, 0.1667, 0.1192], ["C", 0.8333, 0.5, 0.1192], ["C", 0.0, 0.8333, 0.1192], ["C", 0.0, 0.3333, 0.1192], ["Si", 0.1667, 0.6667, 0.1589], ["Si", 0.3333, 0.0, 0.1589], ["Si", 0.1667, 0.1667, 0.1589], ["Si", 0.3333, 0.5, 0.1589], ["Si", 0.5, 0.8333, 0.1589], ["Si", 0.5, 0.3333, 0.1589], ["Si", 0.6667, 0.6667, 0.1589], ["Si", 0.8333, 0.0, 0.1589], ["Si", 0.6667, 0.1667, 0.1589], ["Si", 0.8333, 0.5, 0.1589], ["Si", 0.0, 0.8333, 0.1589], ["Si", 0.0, 0.3333, 0.1589], ["C", 1.0, 0.5, 0.172], ["C", 0.1667, 0.8333, 0.172], ["C", 0.0, 0.0, 0.172], ["C", 0.1667, 0.3333, 0.172], ["C", 0.3333, 0.6667, 0.172], ["C", 0.3333, 0.1667, 0.172], ["C", 0.5, 0.5, 0.172], ["C", 0.6667, 0.8333, 0.172], ["C", 0.5, 1.0, 0.172], ["C", 0.6667, 0.3333, 0.172], ["C", 0.8333, 0.6667, 0.172], ["C", 0.8333, 0.1667, 0.172], ["Si", 1.0, 0.5, 0.2118], ["Si", 0.1667, 0.8333, 0.2118], ["Si", 0.0, 0.0, 0.2118], ["Si", 0.1667, 0.3333, 0.2118], ["Si", 0.3333, 0.6667, 0.2118], ["Si", 0.3333, 0.1667, 0.2118], ["Si", 0.5, 0.5, 0.2118], ["Si", 0.6667, 0.8333, 0.2118], ["Si", 0.5, 1.0, 0.2118], ["Si", 0.6667, 0.3333, 0.2118], ["Si", 0.8333, 0.6667, 0.2118], ["Si", 0.8333, 0.1667, 0.2118], ["C", 0.1667, 0.6667, 0.2251], ["C", 0.3333, 0.0, 0.2251], ["C", 0.1667, 0.1667, 0.2251], ["C", 0.3333, 0.5, 0.2251], ["C", 0.5, 0.8333, 0.2251], ["C", 0.5, 0.3333, 0.2251], ["C", 0.6667, 0.6667, 0.2251], ["C", 0.8333, 0.0, 0.2251], ["C", 0.6667, 0.1667, 0.2251], ["C", 0.8333, 0.5, 0.2251], ["C", 0.0, 0.8333, 0.2251], ["C", 0.0, 0.3333, 0.2251], ["H", 0.1667, 0.6667, 0.2476], ["H", 0.3333, 0.0, 0.2476], ["H", 0.1667, 0.1667, 0.2476], ["H", 0.3333, 0.5, 0.2476], ["H", 0.5, 0.8333, 0.2476], ["H", 0.5, 0.3333, 0.2476], ["H", 0.6667, 0.6667, 0.2476], ["H", 0.8333, 0.0, 0.2476], ["H", 0.6667, 0.1667, 0.2476], ["H", 0.8333, 0.5, 0.2476], ["H", 0.0, 0.8333, 0.2476], ["H", 0.0, 0.3333, 0.2476], ["O", 0.4753, 0.7798, 0.7142], ["O", 0.8348, 0.4312, 0.8121], ["N", 0.1829, 0.3363, 0.8097], ["O", 0.2288, 0.3929, 0.8742], ["N", 0.3676, 0.3011, 0.9156], ["Al", 0.8451, 0.0131, 0.6244], ["O", 0.8421, 0.2007, 0.7916], ["O", 0.8349, 0.1545, 0.6086], ["O", 0.5243, 0.5101, 0.6101], ["O", 0.3978, 0.9473, 0.8204], ["O", 0.4858, 0.996, 0.9677], ["Al", 0.8286, 0.3529, 0.8459], ["N", 0.3424, 0.1881, 0.6132], ["O", 0.7753, 0.449, 0.866], ["Al", 0.1567, 0.429, 0.8409], ["O", 0.6506, 0.928, 0.7656], ["Al", 0.5085, 0.3452, 0.6279], ["Al", 0.1506, 0.1024, 0.7646], ["Al", 0.3514, 0.8555, 0.9047], ["O", 0.2113, 0.6955, 0.9161], ["Al", 0.7053, 0.2675, 0.7291], ["O", 0.1776, 0.5862, 0.7214], ["O", 0.9684, 0.0683, 0.8662], ["O", 0.5239, 0.4547, 0.7878], ["O", 0.6438, 0.5901, 0.7048], ["O", 0.6552, 0.3399, 0.9666], ["O", 0.6598, 0.9756, 0.8679], ["O", 0.8147, 0.6792, 0.6124], ["Al", 0.5218, 0.0398, 0.8528], ["Al", 0.3211, 0.6543, 0.6959], ["O", 0.0993, 0.8039, 0.8286], ["O", 0.5159, 0.8797, 0.9187], ["Al", 0.1808, 0.1836, 0.6268], ["Al", 0.2501, 0.7863, 0.839], ["O", 0.5252, 0.4656, 0.8673], ["Ba", 0.6523, 0.6954, 0.7499], ["Al", 0.5227, 0.5588, 0.6768], ["N", 0.5231, 0.6461, 0.9123], ["O", 0.5598, 0.9619, 0.6654], ["Al", 0.3414, 0.4305, 0.785], ["O", 0.5683, 0.0829, 0.7259], ["O", 0.6995, 0.8504, 0.608], ["O", 0.2884, 0.716, 0.6631], ["Al", 0.0653, 0.7956, 0.792], ["Al", 0.4588, 0.8189, 0.6394], ["O", 0.8093, 0.6554, 0.9636], ["O", 0.5441, 0.3159, 0.7293], ["O", 0.1891, 0.1948, 0.6625], ["Ba", 0.2029, 0.102, 0.8348], ["Al", 0.2359, 0.6374, 0.76], ["Al", 0.9942, 0.9926, 0.8973], ["Al", 0.1572, 0.6611, 0.9501], ["Al", 0.3725, 0.9835, 0.7844], ["Al", 0.7082, 0.2534, 0.7955], ["O", 0.3058, 0.2711, 0.762], ["Al", 0.6188, 0.3907, 0.885], ["N", 0.9832, 0.5187, 0.9622], ["O", 0.8229, 0.1311, 0.9638], ["O", 0.0288, 0.517, 0.6132], ["Al", 0.8055, 0.0209, 0.7847], ["O", 0.7794, 0.9502, 0.7117], ["N", 0.3457, 0.6662, 0.6138], ["Al", 0.0494, 0.2516, 0.8843], ["O", 0.3229, 0.6682, 0.9655], ["O", 0.1849, 0.8345, 0.966], ["O", 0.8152, 0.9655, 0.8186], ["Al", 0.493, 0.3095, 0.7644], ["O", 0.0011, 0.0059, 0.9657], ["N", 0.9562, 0.2938, 0.8552], ["O", 0.0806, 0.4271, 0.7627], ["O", 0.0106, 0.026, 0.6108], ["Al", 0.406, 0.4654, 0.8929], ["Al", 0.1823, 0.3344, 0.679], ["Al", 0.0318, 0.2796, 0.7843], ["N", 0.811, 0.8724, 0.9151], ["O", 0.1622, 0.0148, 0.8865], ["Al", 0.479, 0.7332, 0.9426], ["O", 0.7616, 0.3736, 0.7626], ["Al", 0.8281, 0.0787, 0.847], ["O", 0.1015, 0.4215, 0.6612], ["O", 0.4883, 0.9665, 0.6129], ["O", 0.0914, 0.655, 0.777], ["Al", 0.6381, 0.8516, 0.8976], ["O", 0.5037, 0.4944, 0.9658], ["N", 0.6806, 0.4798, 0.921], ["O", 0.8663, 0.2514, 0.7273], ["O", 0.6344, 0.7998, 0.965], ["O", 0.3674, 0.5893, 0.7695], ["N", 0.1945, 0.9787, 0.7801], ["Al", 0.6861, 0.9085, 0.6787], ["Ba", 0.4068, 0.0647, 0.681], ["Al", 0.8084, 0.4923, 0.9492], ["O", 0.3624, 0.8843, 0.8689], ["Al", 0.8909, 0.0417, 0.9431], ["O", 0.3621, 0.8474, 0.7609], ["Al", 0.2072, 0.2278, 0.9421], ["O", 0.761, 0.3767, 0.6983], ["N", 0.3338, 0.1741, 0.9642], ["Al", 0.05, 0.3972, 0.7267], ["Al", 0.34, 0.131, 0.8981], ["O", 0.8762, 0.6843, 0.7839], ["O", 0.3438, 0.5005, 0.6887], ["Ba", 0.8228, 0.2969, 0.6518], ["O", 0.6741, 0.1784, 0.833], ["Al", 0.5267, 0.9155, 0.7398], ["Al", 0.9136, 0.1129, 0.7249], ["Ba", 0.7282, 0.6231, 0.8313], ["Al", 0.3399, 0.009, 0.9558], ["N", 0.5332, 0.3936, 0.6644], ["Al", 0.6605, 0.6822, 0.6262], ["O", 0.2151, 0.6109, 0.838], ["O", 0.1667, 0.3255, 0.6104], ["Al", 0.1857, 0.5633, 0.6362], ["O", 0.3522, 0.0061, 0.9199], ["N", 0.9799, 0.0998, 0.7625], ["O", 0.4938, 0.1833, 0.8749], ["O", 0.1801, 0.3361, 0.9657], ["N", 0.0417, 0.1622, 0.9183], ["O", 0.5178, 0.173, 0.7832], ["Al", 0.6965, 0.6668, 0.9313], ["O", 0.6538, 0.3322, 0.6117], ["Al", 0.9, 0.5294, 0.7799], ["Al", 0.507, 0.3545, 0.9457], ["Al", 0.628, 0.4232, 0.6982], ["O", 0.8412, 0.0347, 0.6591], ["O", 0.0883, 0.2653, 0.7112], ["N", 0.5928, 0.7293, 0.6572]]}, "definitions": "The barrier for holes is the channel's valence edge less the insulator's, and that for electrons is the insulator's conduction edge less the channel's. By our own rule, the glass's valence edge passes over one filled level for every 20 anions, which in oxides usually puts it 0.2 to 0.7 eV under the highest, and with nitrogen can put it further. Its conduction edge passes over up to as many empty levels that are spread over fewer than ten atoms.", "run_times": ["r²SCAN and HSE06 on the channel's crystal (8 atoms): 8 s on 16 vCPUs (Intel Xeon).", "melt, quench and vibrations of the glass with PET-MAD, 6 runs (123 atoms): 1,304 to 2,643 s each on 4 vCPUs (AMD EPYC, Intel Xeon).", "r²SCAN relaxation of the glass in the DFT code, 6 runs (123 atoms): 203 to 426 s each on 16 vCPUs (AMD EPYC, Intel Xeon).", "levels of the glass in the DFT code, once with HSE06 and twice with dielectric-dependent PBE0, 6 runs (123 atoms): 145 to 244 s each on 16 vCPUs (AMD EPYC).", "melt and quench of the insulator on the channel with PET-MAD, 10 runs (295 atoms): 1,036 to 1,974 s each on 16 vCPUs (AMD EPYC, Intel Xeon).", "r²SCAN relaxation of the stack in the DFT code, 10 runs (391 atoms): 202 to 353 s each on 16 vCPUs (AMD EPYC, Intel Xeon)."]}